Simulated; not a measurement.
{"property": "binding energies and charge levels of a defect pair", "host": "zinc-blende GaP", "formula": "GaP", "space_group": "F-43m", "defect": "Si on a site of Ga next to an interstitial H", "symbol": "Si_Ga–H_i", "method": "The defects' values and the gaps are calculated by DFT, and not measured. The main ones are the hybrid HSE06's, with r²SCAN's beside them where those were obtained. The program is the DFT code, a plane-wave PAW code, at 420 eV, with one mean-value k-point in each supercell. In every functional the cell is held at r²SCAN's lattice, and the host's sites and the distances between them are r²SCAN's. At each charge r²SCAN relaxed many starts in the small cell (sites, bonds made or broken, spins and random moves), and the best of those in the main cell. HSE06 then relaxed the best few at the charges that might be stable, with further starts where a carrier might settle on one atom. In the main cell the lowest states' energies add r²SCAN's change from that k-point to a 2×2×2 mesh. Charged cells have Kumagai and Oba's correction (Phys. Rev. B 89, 195205), by our own code, with the static permittivity. Band edges are the perfect crystal's in the same functional, a hybrid's from a coarse mesh plus r²SCAN's change to a fine one, and they aren't shifted to the measured gap. As a check of the size, r²SCAN's lowest structures were relaxed again in the large cell. There is no spin–orbit coupling, dispersion term or vibrational energy. Each run's spin is collinear and fixed. Open shells with no net spin were tried only on dangling bonds in a covalent crystal, or where some moments had turned over by themselves. Holes on separate anions were mostly tried only with parallel spins, so their net spin is undecided.", "known_error": "Against 60 measured levels of pairs, most of them in Si and none a deep one in an oxide, this method's HSE06 missed by 0.09 eV on average and by at most 0.42, so close levels or spins may be in the wrong order, and 14 of the 60 came out metastable or at or beyond a band's edge. Against 18 measured binding energies HSE06 missed by 0.21 eV on average and by at most 0.74, nearly always binding too strongly. Other functionals' values weren't checked against measurements. Levels in wide-gap oxides and nitrides are probably less sure, since they move with the share of exact exchange. The large cell moved about 95% of r²SCAN's levels and bindings by 0.09 eV or less, though it tends to move a layered host's further. Searching 61 defects again, with three times the random moves, found a lower state in HSE06 for 5 of them, by 0.2 to 0.5 eV, and at 7 of 183 stable charges.", "definitions": "The two parts are nearest neighbours of their kinds of site, and an interstitial lies beside its partner or on an atom beside it. A binding energy is the separate parts' energy less the pair's, so it's positive where they attract. At a fixed charge the parts share it in the cheapest way that their counted states allow, which may leave a hole (h⁺) or an electron (e⁻) to the crystal. At a given Fermi level each has its own stable charge, and electrons come and go at that level. A neutral defect is the lowest of its neutral state and its charged ones with their carriers given to the crystal, at the band's edge or self-trapped. Each charge has the lowest sites, shape and spin that were found for it, so a level may join states on unlike sites. Levels are thermodynamic. Stable charges, structures and unlabelled values are HSE06's. A level at or just beyond an edge is of a localised state, and may lie inside the real gap, above all where HSE06's is too narrow. Another functional's values are for the same charges, from its own valence band, and may lie outside its own gap. They're left out where no such state was obtained in it, or its lowest isn't counted. A state isn't counted if a carrier has over 30% of its weight spread on the far half of the atoms, so shallow, hydrogen-like levels are missing, and such a donor or acceptor shows as charged across the gap. Nor is one in which the host breaks down at an extreme charge, by joining its anions with more holes than the parts bring or by further atoms leaving their sites, though most that have a milder charge's shape do count, as do most pairs with v_O at +2. Such states weren't searched in full. A state's energy is its cell's less the perfect cell's, with its electrons exchanged at the valence band's top and no reservoir for its atoms. Its nearest atoms are in Å from its middle. An atom's moment is the spin in its share of the cell, which can be a neighbour's dangling bond's. A small v is a vacancy.", "notes_with_values_in_HSE06_unless_they_name_another_method": [], "band_gap_eV": {"HSE06": 2.24, "r2SCAN": 1.84}, "binding_energies": {"at_fixed_charge": [{"reaction": "Si_Ga(+1) + H_i(+1) → Si_Ga–H_i(+2)", "binding_eV": {"HSE06": -0.31, "r2SCAN": -0.31, "r2SCAN_in_the_large_cell": -0.32}}, {"reaction": "Si_Ga(+1) + H_i(-1) → Si_Ga–H_i(0)", "binding_eV": {"HSE06": 1.11, "r2SCAN": 1.11, "r2SCAN_in_the_large_cell": 1.11}}], "by_fermi_level_in_HSE06": [{"fermi_level": "the valence band's top", "reaction": "Si_Ga(+1) + H_i(+1) → Si_Ga–H_i(+2)", "binding_eV": {"HSE06": -0.31}}, {"fermi_level": "mid-gap", "reaction": "Si_Ga(+1) + H_i(+1) + 2 e⁻ → Si_Ga–H_i(0)", "binding_eV": {"HSE06": 0.76}}, {"fermi_level": "the conduction band's bottom", "reaction": "Si_Ga(+1) + H_i(-1) → Si_Ga–H_i(0)", "binding_eV": {"HSE06": 1.11}}], "between_neutral_defects_in_HSE06": {"binding_eV": {"HSE06": 2.39}, "with_their_carriers_in_the_crystal": ["Si_Ga(+1)"]}}, "stable_charges_in_HSE06": [2, 0], "charge_transition_levels": [{"transition": "(+2/0)", "above_valence_band_eV": {"HSE06": 0.58, "r2SCAN": 0.31, "r2SCAN_in_the_large_cell": 0.31}, "below_conduction_band_in_HSE06_eV": 1.66}], "levels_of_metastable_charges_between": [{"transition": "(+2/+1)", "above_valence_band_eV": {"HSE06": 1.14, "r2SCAN": 0.78}, "below_conduction_band_in_HSE06_eV": 1.1}, {"transition": "(+1/0)", "above_valence_band_eV": {"HSE06": 0.02, "r2SCAN": -0.16}, "below_conduction_band_in_HSE06_eV": 2.21}], "parts_alone": {"Si_Ga": {"stable_charges_in_HSE06": [1], "charge_transition_levels": []}, "H_i": {"stable_charges_in_HSE06": [1, -1], "charge_transition_levels": [{"transition": "(+1/-1)", "above_valence_band_eV": {"HSE06": 1.29, "r2SCAN": 1.02, "r2SCAN_in_the_large_cell": 1.03}, "below_conduction_band_in_HSE06_eV": 0.95}], "levels_of_metastable_charges_between": [{"transition": "(+1/0)", "above_valence_band_eV": {"HSE06": 1.62, "r2SCAN": 1.31, "r2SCAN_in_the_large_cell": 1.31}, "below_conduction_band_in_HSE06_eV": 0.61}, {"transition": "(0/-1)", "above_valence_band_eV": {"HSE06": 0.96, "r2SCAN": 0.74, "r2SCAN_in_the_large_cell": 0.74}, "below_conduction_band_in_HSE06_eV": 1.28}]}}, "states": [{"method": "HSE06, with r²SCAN's change to the finer mesh in its energy", "charge": 2, "stable_for_fermi_levels_eV": [0.0, 0.58], "net_spin_μB": 0, "structure": "One H lies between the sites, with 1 P at 1.42 Å. One Si lies on a 4-fold site of Ga, with 4 P at 2.25 to 2.28 Å and 1 H at 2.77 Å. Those two atoms are 2.77 Å apart. Of the host's other atoms, these have drawn apart: Ga–P from 2.36 to 3.35 Å.", "energy_eV": {"HSE06": 3131.831}, "of_which_Kumagai_Oba_correction_eV": 0.412, "nearest_atoms": ["H 0.96 0.97 0.25", "Si -0.96 -0.97 -0.25", "P 0.26 0.25 1.25", "Ga 2.24 2.23 -0.58", "P -2.24 -2.24 1.09", "P -2.18 0.44 -1.55", "P 0.45 -2.19 -1.55", "P 0.50 3.29 -1.65", "P 3.29 0.49 -1.65", "Ga -0.96 1.90 2.54", "Ga 1.91 -0.96 2.54"]}, {"method": "HSE06, with r²SCAN's change to the finer mesh in its energy", "charge": 1, "stable_for_fermi_levels_eV": null, "net_spin_μB": 1, "structure": "One Si lies 0.40 Å from a 4-fold site of Ga, with 1 H at 1.63 Å and 3 P at 2.24 to 2.25 Å. One H lies between the sites, with 1 P at 1.61 Å and 1 Si at 1.63 Å. Those two atoms are 1.63 Å apart. Its largest moments, in μB, are 0.36 on P, 0.21 on Si and 0.15 on H.", "energy_eV": {"HSE06": 3132.97}, "of_which_Kumagai_Oba_correction_eV": 0.102}, {"method": "HSE06, with r²SCAN's change to the finer mesh in its energy", "charge": 0, "stable_for_fermi_levels_eV": [0.58, 2.24], "net_spin_μB": 0, "structure": "One Si lies 0.51 Å from a 4-fold site of Ga, with 1 H at 1.55 Å and 4 P at 2.28 to 2.60 Å. One H lies between the sites, with 1 Si at 1.55 Å, 3 Ga at 2.48 Å and 6 P at 2.61 to 2.91 Å. Those two atoms are 1.55 Å apart.", "energy_eV": {"HSE06": 3132.993}, "of_which_Kumagai_Oba_correction_eV": 0, "nearest_atoms": ["Si -0.45 0.45 -0.45", "H 0.45 -0.45 0.45", "P 0.62 2.15 0.62", "P 0.62 -0.62 -2.15", "P -2.15 -0.62 0.62", "Ga 1.98 -1.98 -0.75", "Ga 1.98 0.75 1.98", "Ga -0.75 -1.98 1.98", "P -1.95 1.95 -1.95", "P 0.61 -0.61 3.34", "P 3.34 -0.61 0.61", "P 0.61 -3.35 0.61"]}], "search": {"charges_tried": [-2, -1, 0, 1, 2, 3, 4], "r2SCAN_relaxations_in_the_small_cell": 296, "r2SCAN_relaxations_in_the_main_cell": 23, "HSE06_relaxations": 6}, "host_crystal": {"lattice": "relaxed in r²SCAN", "primitive_cell_Å": ["2.7255 -2.7255 0.0000", "-2.7255 0.0000 -2.7255", "2.7255 2.7255 0.0000"], "atoms_Å": ["Ga 0.0000 0.0000 0.0000", "P 1.3628 -1.3628 -1.3627"], "static_permittivity_in_r2SCAN_xx_yy_zz": [11.4, 11.4, 11.4], "supercells": {"small": {"atoms": 64, "nearest_image_Å": 10.9}, "main": {"atoms": 216, "nearest_image_Å": 16.4, "matrix": [[-3, -6, -3], [-3, 0, 3], [-3, 0, -3]], "k_point": [0.23, -0.23, -0.25]}, "large": {"atoms": 512, "nearest_image_Å": 21.8}}}, "run_times": ["search of many r²SCAN relaxations, four at a time, in the small cell, 11 runs (64 to 65 atoms): 600 to 1,284 s each on 16 vCPUs (AMD EPYC).", "r²SCAN relaxation, in the main cell, 24 runs: 4 to 17 s each on one H100.", "HSE06 band edges, in the primitive cell (2 atoms): 6 s on 32 vCPUs (AMD EPYC).", "r²SCAN band edges, in the primitive cell, 2 runs (2 atoms): 5 to 24 s each on 32 vCPUs (AMD EPYC).", "HSE06 relaxation, in the main cell, 7 runs: 10 to 36 s each on one H100.", "r²SCAN single point, in the main cell on 2×2×2 k-points, 14 runs: 7 to 14 s each on one H100.", "r²SCAN single point, in the main cell, 5 runs: 4 to 6 s each on one H100.", "r²SCAN relaxation, in the large cell, 3 runs: 11 to 17 s each on one H100."]}